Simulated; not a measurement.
{"formula": "SrWO4", "space_group": "I4_1/a", "property": "the optical frequencies, with the atoms that move in each", "method": {"name": "lattice dynamics at Γ, starting from the crystal as relaxed in LDA", "program": "our DFT code", "run_in": "LDA", "as_run": ["Our DFT code calculated the vibrations at Γ by perturbation theory in LDA, for the relaxed crystal."], "in_general": "The harmonic frequencies at the zone centre of the primitive cell are calculated in the ground state's own method and magnetic order, for a metal or an insulator. They leave out the longitudinal shift, anharmonicity and the rest of the zone, so they can't show that a crystal is stable. Against 15 or more crystals' measurements, r²SCAN's and HSE06's highest frequency was typically 2 or 3% off, more if soft. Our DFT code gives the force constants, or VASP the forces on displaced atoms, from which our own scripts take them. The scripts impose the crystal's symmetry and the acoustic sum rule, and find the modes."}, "notes": ["Our DFT code calculated the vibrations at Γ by perturbation theory in LDA, for the relaxed crystal."], "structure": {"origin_choice": 2, "cell": {"a": 5.338, "c": 11.576}, "sites": [["Sr", "4a", 0, 0.25, 0.125], ["W", "4b", 0, 0.25, 0.625], ["O", "16f", 0.1499, 0.0158, 0.7101]], "relaxed_in": "LDA", "starting_structure": "a calculated one from the Materials Project"}, "values": {"lowest_optical_vibration_at_Γ_in_cm⁻¹": 65, "highest_vibration_at_Γ_without_the_longitudinal_shift_in_cm⁻¹": 927}, "notes_on_the_results": {"notes": ["Optical vibrations at Γ in cm⁻¹, each with the element that has the largest share of its kinetic energy: 65 (80% W), 106 (×2, 69% W), 130 (×2, 94% O), 142 (×2, 81% Sr), 151 (67% Sr), 160 (×2, 67% Sr), 176 (93% Sr), 207 (100% O), 235 (90% O), 236 (100% O), 258 (×2, 91% O), 307 (×2, 92% O), 334 (100% O), 337 (99% O), 373 (97% O), 383 (×2, 96% O), 410 (97% O), 421 (100% O), 800 (90% O), 805 (×2, 89% O), 808 (×2, 88% O), 837 (87% O), 922 (100% O), 927 (100% O). In a polar crystal these are the transverse frequencies.", "Each element's frequency in cm⁻¹, if one of its atoms moved in every primitive cell, all in step, with the other atoms held, as a root mean square over sites and directions: Sr 150, W 300 and O 527. The root mean square of all the frequencies at Γ, with the three acoustic ones as zero, is 451 cm⁻¹."]}, "run_times": {"this_calculation": ["Our DFT code, LDA DFPT Γ-point phonons with their ground state (12 atoms, 75 k-points): 23 s on 16 vCPUs (Intel Xeon)."]}}